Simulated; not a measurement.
{"formula": "Ca2NiGe3", "space_group": "Fmmm", "property": "plasma frequency and Fermi velocity", "method": {"name": "r²SCAN", "program": "The DFT code and BoltzTraP2 26.3.1", "known_error": "In our tests on 28 metals, its plasma frequencies missed the measured ones by 13% in the median and were mostly too high, most of all in the magnets Fe and FeSn, at 1.7 and 2.6 times the measured."}, "notes": ["BoltzTraP2 interpolated the bands from 2657 irreducible k-points. The sums over the Fermi surface are at 300 K, without spin–orbit coupling. The plasma frequency is Drude's, unscreened. All electrons are taken to have one mean free path λ, which isn't calculated. Correlations that make electrons heavier are left out."], "structure": {"cell": {"a": 8.214, "b": 8.673, "c": 14.228}, "sites": [["Ca", "8f", 0.25, 0.25, 0.25], ["Ca", "8h", 0, 0.2488, 0], ["Ni", "8i", 0, 0, 0.3328], ["Ge", "8i", 0, 0, 0.1734], ["Ge", "16n", 0.239, 0, 0.4132]], "relaxed_in": "r²SCAN", "starting_structure": "a calculated one from the Alexandria database"}, "values": {"plasma_frequency_eV": 3.38, "rms_fermi_velocity_1e5_m_per_s": 4.92, "resistivity_times_mean_free_path_1e-16_ohm_m2": 22.2, "lowest_plasma_frequency_eV": 2.36, "highest_plasma_frequency_eV": 3.97, "resistivity_times_mean_free_path_along_best_axis_1e-16_ohm_m2": 16.8, "resistivity_times_mean_free_path_along_worst_axis_1e-16_ohm_m2": 39.5}, "ground_state": {"method": "r²SCAN", "program": "dft", "energy_above_hull_meV_per_atom": 15, "magnetic_order": "none"}, "notes_on_the_results": {"notes": ["The plasma frequency is 3.97 eV along c, 3.60 along a and 2.36 along b, with a root mean square of 3.38. On their own k-mesh, these sums have 0.38 states per eV and atom at the Fermi level.", "The resistivity times λ is 16.8 × 10⁻¹⁶ Ω m² along c, 20.0 along a and 39.5 along b, with a harmonic mean of 22.2."]}, "run_times": {"this_property": ["r²SCAN single point with band energies, 10 runs (12 atoms, 192 k-points): from 12 s (bands at 62 k-points) to 50 s (bands at 1,329 k-points) on 16 vCPUs (AMD EPYC), summing to 5.5 min.", "BoltzTraP2, band interpolation and Boltzmann transport, 5 runs (12 atoms, 5 bands): from 3 s (62 irreducible k-points) to 42 s (2,657 irreducible k-points) on 4 vCPUs (AMD EPYC), summing to 61 s.", "Together these used 92 vCPU-minutes."]}}